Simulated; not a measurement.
{"formula": "RhSe2", "space_group": "Pnma", "property": "phonon-limited electrical resistivity", "method": {"name": "Harmonic phonons and their coupling to the electrons by linear response in PBEsol, without spin–orbit coupling, and then the Boltzmann equation, whose result our own script scales to the converged plasma energy", "program": "dft", "known_error": "In our tests on 16 compounds, which were without spin–orbit coupling, it gave 0.45 to 1.6 times the measured resistivities, and typically 0.75 times."}, "notes": ["The mesh of phonons stands for a supercell 11 Å wide. The electrons' smearing of 0.4 eV, with which the phonons were calculated, can hide a weak charge-density wave. For the sums over the Fermi surface, the phonons and their coupling were interpolated onto a much denser mesh.", "The resistivity that is given without an axis is the inverse of the conductivity's mean over directions, the mean free path is a mean too, and the plasma energy a root mean square.", "In our tests on 19 superconductors, which were without spin–orbit coupling, λ in PBEsol missed the value inferred from experiment by a factor of 1.4 on average.", "It's in PBEsol since the DFT code's linear response in r²SCAN, as we've set it up, could have outlasted the time that we give a run."], "caution": "Some of these results are doubtful; see the notes after them.", "values": {"resistivity_300K_microohm_cm": 100, "resistivity_by_axis_300K_microohm_cm": {"a": 130, "b": 94, "c": 94}, "resistivity_rise_300K_percent_per_K": 0.36, "resistivity_77K_microohm_cm": 16, "resistivity_of_8nm_wire_along_best_of_three_axes_300K_microohm_cm": 140, "current_weighted_mean_free_path_300K_nm": 5.4, "drude_lifetime_300K_fs": 18, "electronic_thermal_conductivity_by_wiedemann_franz_300K_W_per_m_K": 7.0, "plasma_energy_eV": 1.6, "plasma_energy_by_axis_eV": {"a": 1.5, "b": 1.7, "c": 1.7}, "root_mean_square_fermi_speed_1e6_m_per_s": 0.25, "states_of_both_spins_at_fermi_level_per_eV_per_atom": 0.31, "electron_phonon_coupling_lambda": 0.25, "transport_electron_phonon_coupling": 0.24, "phonon_energy_below_which_half_of_the_transport_coupling_lies_meV": 16, "phonon_energy_below_which_half_of_the_resistivity_at_77K_lies_meV": 13}, "structure": {"cell": {"a": 21.113, "b": 3.729, "c": 5.994}, "sites": [["Rh", "4c", 0.0756, 0.25, 0.0743], ["Rh", "4c", 0.3052, 0.25, 0.0556], ["Se", "4c", 0.1215, 0.25, 0.4525], ["Se", "4c", 0.2634, 0.25, 0.6788], ["Se", "4c", 0.3597, 0.25, 0.4298], ["Se", "4c", 0.4926, 0.25, 0.7236]], "relaxed_in": "r²SCAN", "starting_structure": "a calculated one from the Materials Project"}, "ground_state": {"method": "r²SCAN", "program": "dft", "energy_above_hull_meV_per_atom": 0, "magnetic_order": "none"}, "notes_on_the_results": {"notes": ["The values aren't for the structure given, but for the one to which it relaxes again in PBEsol, where its volume is 2.9% smaller and its atoms move by up to 0.11 Å.", "In μΩ cm, the resistivity is 1207 times the transport coupling, λ_tr, over the square of the plasma energy in eV, times 0.95 for how fully 300 K excites the phonons, and times 0.99 for the rest: the current favours the states that scatter least, and the bands change within kT of the Fermi level. The rise with temperature and the value at 77 K are by Ziman's formula, which at 77 K lay 10 to 80% above the full Boltzmann equation in our tests.", "The wire is a square one along b, the best of three directions at right angles, whose walls scatter every electron diffusely. Wires in other directions may differ: in our two tests on cubic metals, they gave up to 7% more in NiAl, and about twice as much in ReO₃.", "The mean free path isn't scaled to the converged plasma energy, and its convergence with the mesh for the Fermi surface wasn't checked. With an eighth of the points on the mesh for the Fermi surface, the resistivity comes out within 1%, and the wire's differs by under 1%. The full mesh's density of states is within 3% of the converged one. The phonons' own mesh wasn't refined. At q = (0, 0.5, 0), q = (0, 0.5, 0.5), q = (0.5, 0, 0), q = (0.5, 0, 0.5), q = (0.5, 0.5, 0) and q = (0.5, 0.5, 0.5) in the reciprocal axes of the cell that is given, where a distortion would double the primitive cell, the phonons are merely interpolated, so an instability there could be missed."]}, "run_times": {"this_property": ["PBEsol single point (24 atoms, 20 k-points): 15 s on 4 vCPUs (AMD EPYC).", "PBEsol single point (24 atoms, 196 k-points): 20 s on 16 vCPUs (AMD EPYC).", "PBEsol relaxation (24 atoms, 80 k-points, 8 steps): 35 s on 16 vCPUs (AMD EPYC).", "PBEsol DFPT electron–phonon coupling with its ground state, Boltzmann resistivity and Eliashberg equations (24 atoms, 162 k-points, 6-point q-mesh, 3,072-point fine k- and q-mesh): 1.7 h on 60 vCPUs (Intel Xeon).", "Together these used 103 vCPU-hours."]}}